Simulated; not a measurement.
{"formula": "Zr3N4", "space_group": "I-43d", "property": "relaxed structure and ground state", "method": {"name": "B3LYP", "program": "dft", "in_general": "The crystal is relaxed with density functional theory in a plane-wave PAW code, using B3LYP, a hybrid functional that was fitted to molecules, with a fifth of exact exchange, with spin. DFT starts from a learned potential's guess (PET-MAD or PET-OMat) where that lies near the starting structure, and from the starting structure too where the guess goes far. A few collinear magnetic orders are tried wherever a moment survives, and the relaxation keeps the starting symmetry unless such an order lowers it. All this is at 0 K, for perfectly ordered crystals, without zero-point energy, spin–orbit coupling, a Hubbard U or long-range dispersion forces. Here r²SCAN relaxes each crystal first and searches its magnetic orders. B3LYP then relaxes it again on a coarser k-mesh, and its energy is corrected to the usual mesh by the change that r²SCAN shows between the two. In HSE06, where we tested it, that leaves an error of about 2 meV per atom in an insulator, and up to 20 in a metal. Where both functionals give a crystal no moments and a gap of over 0.15 eV, and r²SCAN shows that the coarser mesh displaces its structure, that is corrected in the same way."}, "structure": {"cell": {"a": 6.846}, "sites": [["Zr", "12a", 0.375, 0, 0.25], ["N", "16c", 0.059, 0.059, 0.059]], "relaxed_in": "B3LYP", "starting_structure": "a measured one from the Crystallography Open Database", "before_relaxation": {"space_group": "I-43d", "cell": {"a": 6.74}, "sites": [["Zr", "12a", 0.375, 0, 0.25], ["N", "16c", 0.063, 0.063, 0.063]]}}, "values": {"volume_Å3_per_atom": 11.46, "density_g_per_cm3": 6.82, "formation_energy_eV_per_atom": -1.588, "band_gap_eV": 2.16, "least_direct_gap_eV": 2.16, "magnetic_order": "none"}, "measured": ["Measured at an unlisted temperature: a = 6.740 Å (Zerr et al., Nature Materials, 2003; COD 1533301). That crystal was made under high pressure. The relaxed volume is 4.8% larger. In the measured cell, the relaxed fractional coordinates put every atom within 0.05 Å of its measured place."], "notes_on_the_results": {"notes": ["Relaxed Zr₃N₄: space group I-43d, 14 atoms in the primitive cell, 11.46 Å³ per atom, 6.82 g/cm³", "Neighbours: Zr has 8 N (4 at 2.20 and 4 at 2.56 Å) and 8 Zr at 3.20 Å. N has 6 Zr (3 at 2.20 and 3 at 2.56 Å).", "Formation energy: −1.588 eV per atom, from hcp Zr (space group P6_3/mmc) and N₂ molecules.", "Magnetism: no moments.", "r²SCAN had relaxed the crystal to 11.11 Å³ per atom.", "Band gap (B3LYP): 2.16 eV, direct, at Γ. On this structure r²SCAN's gap is 1.14 eV, and direct."]}, "run_times": {"this_calculation": ["r²SCAN single point, 4 runs (14 atoms): from 5 s (4×4×4 k-mesh, spin-polarised) to 8 s (32 k-points) on 4 vCPUs (AMD EPYC), summing to 26 s.", "r²SCAN relaxation (14 atoms, 4×4×4 k-mesh, 5 steps): 4 s on 4 vCPUs (AMD EPYC).", "B3LYP relaxation (14 atoms, 32 k-points, 6 steps): 37 s on 16 vCPUs (Intel Xeon).", "r²SCAN single point with band energies, 2 runs (14 atoms, 4×4×4 k-mesh): 4 s (bands at 2 k-points) and 8 s (bands at 32 k-points) on 4 vCPUs (AMD EPYC).", "B3LYP single point with band energies (14 atoms, 5×5×5 k-mesh, bands at 1 k-point): 30 s on 16 vCPUs (AMD EPYC).", "Together these used 21 vCPU-minutes."]}}